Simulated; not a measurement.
{"formula": "Y4RuCu2In", "space_group": "R-3m", "property": "orbital make-up of the electronic states", "method": {"name": "r²SCAN, with Löwdin's projections of the states", "program": "our DFT code", "known_error": "In our tests on 61 crystals, our DFT code and VASP agreed within 0.05 eV on a centre and 1 point on a share nine times in ten, but another choice of orbitals often changes a share by 10 to 60% of itself, and typically moves a centre by 0.1 eV, or by 0.3 for an early metal's d and 0.7 for a metal's p."}, "notes": ["Our DFT code projects the states on free atoms' orbitals, made orthogonal by Löwdin's method, and our own script averages over energy, so counts and shares are approximate.", "A shell's centre is the mean energy of the middle 80% of its filled states, over all its element's atoms, and its marks are the means around their 10% and 90% points. Its count includes its share of the bonds, so a formally empty shell has one too.", "Energies are from the Fermi level, and states are counted down to −12 eV, or −17 for Y 4d, In 5s and In 5p. A shell may have gaps between its marks, so its centre is a mean and needn't be a level. Weight in a distant band can pull a mark far out, and the centre too.", "Densities of states are of both spins, and are converged to about 5%, except beside narrow peaks and in dips. Those at the Fermi level are averaged over about 0.1 eV, so beside a steep edge they take in its tail.", "The rest of the states lies in shells that aren't named, such as most elements' outer s, or in no orbital, as between the atoms. Most metals' empty p shells aren't projected on, so their neighbours' counts and shares take in part of that weight.", "The d shell of Y is wide enough to take in part of the neighbours' states, so its weight in the filled states and at the Fermi level can be too high.", "These states are calculated without spin–orbit coupling, which would split In 5p."], "values": {"filled_shells": {"Y 4d": {"electrons_per_atom": 2.1, "centre_eV": -1.98, "lower_mark_eV": -4.0, "upper_mark_eV": -0.4}, "Ru 4d": {"electrons_per_atom": 7.6, "centre_eV": -1.77, "lower_mark_eV": -2.7, "upper_mark_eV": -1.1}, "Cu 3d": {"electrons_per_atom": 9.7, "centre_eV": -2.98, "lower_mark_eV": -3.2, "upper_mark_eV": -2.4}, "In 5s": {"electrons_per_atom": 1.2, "centre_eV": -5.83, "lower_mark_eV": -6.9, "upper_mark_eV": -2.9}, "In 5p": {"electrons_per_atom": 2.6, "centre_eV": -1.89, "lower_mark_eV": -4.2, "upper_mark_eV": -0.5}}, "states_at_the_fermi_level_per_eV_per_atom": 0.49, "mean_states_per_eV_per_atom_in_ranges_from_the_fermi_level": {"−1.5 to 0 eV": 0.65, "−0.3 to 0 eV": 0.43, "0 to 0.3 eV": 0.5, "0 to 1.5 eV": 0.54}, "shares_at_the_fermi_level_percent": {"Y 4d": 60, "Ru 4d": 8, "In 5p": 6, "Cu 3d": 5, "the rest": 21}, "states_at_the_fermi_level_per_eV_per_atom_of_its_element": {"Y 4d": 0.58, "Ru 4d": 0.32, "Cu 3d": 0.088, "In 5s": 0.016, "In 5p": 0.22}}, "structure": {"cell": {"a": 4.993, "c": 24.434}, "sites": [["Y", "6c", 0, 0, 0.1155], ["Y", "6c", 0, 0, 0.3678], ["Ru", "3a", 0, 0, 0], ["Cu", "6c", 0, 0, 0.2439], ["In", "3b", 0, 0, 0.5]], "relaxed_in": "r²SCAN", "starting_structure": "a calculated one from the Alexandria database"}, "ground_state": {"method": "r²SCAN", "program": "our DFT code", "energy_above_hull_meV_per_atom": 27, "magnetic_order": "none"}, "notes_on_the_results": {"notes": ["Within 1.5 eV of the Fermi level the density of states, per eV and atom and averaged over about 0.1 eV, is highest (1.28) at the lower end of that range. Within 1.5 eV of the Fermi level it is lowest (0.39) at −0.25 eV."]}, "run_times": {"this_property": ["Our DFT code, r²SCAN single point with density of states (8 atoms, 8×8×8 k-mesh, 16×16×16 k-mesh for the density of states): 28 s on 16 vCPUs (AMD EPYC)."]}}